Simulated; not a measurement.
{"formula": "Pd5Cu2", "space_group": "C2/c", "property": "relaxed structure and formation energy", "method": {"name": "r²SCAN", "program": "dft", "known_error": "On alloys and other crystals with few anions or none in our tests, it missed measured formation enthalpies by 0.05 eV per atom and volumes by 1.5% on average. Its competing phases and elements may have used any of our builds. Put on one zero, their energies agreed within 0.13 meV per atom in nine of ten, but about one magnetic run in fifty ended in another state."}, "notes": ["A learned potential took the relaxation's first steps, and DFT finished it. No distortion of lower symmetry was looked for, except any that an order of spins or orbitals brings, so the crystal may be unstable against one.", "The hull is built from a list of measured and predicted phases of these elements, in the same method. Most of those were relaxed by a learned potential and then loosely by DFT, which in a few left the potential's cell as it was.", "In our tests the cohesive energies of 22 transition metals missed by 0.4 eV per atom on average, and a compound carries its elements' errors in proportion.", "The states at the Fermi level are averaged over about 0.1 eV.", "A label such as Pd1 counts that element's sites, in the structure's order.", "The formation energy is relative to fcc Pd (ferromagnetic in r²SCAN, unlike the real metal; the moments lower that metal by about 10 meV per Pd atom) and fcc Cu.", "Our list of phases has no other structure of this formula, so none was compared."], "caution": "Some of these results are doubtful; see the notes after them.", "values": {"formation_energy_eV_per_atom": -0.036, "energy_above_hull_meV_per_atom": 34, "cohesive_energy_eV_per_atom": 4.08, "band_gap_eV": 0.0, "states_at_fermi_level_per_eV_per_atom": 1.04, "unenhanced_sommerfeld_coefficient_mJ_per_K2_per_mol_of_atoms": 2.44, "density_g_per_cm3": 11.11, "volume_Å3_per_atom": 14.08, "magnetic_order": "ferromagnetic", "kind_of_order_is_decided_in_this_method": false, "net_moment_μB_per_formula_unit": 0.98, "dimensions_of_bonding": 3, "is_polar": false, "nearest_neighbours_Å": {"Pd–Cu": 2.62, "Pd–Pd": 2.68}, "neighbours": {"Pd1": "6 Cu (2 at 2.65, 2 at 2.69 and 2 at 2.73 Å) and 6 Pd (2 at 2.68, 2 at 2.72 and 2 at 2.73 Å) [anticuboctahedron]", "Pd2": "4 Cu at 2.62 to 2.70 Å and 8 Pd at 2.68 to 2.85 Å [anticuboctahedron]", "Pd3": "9 Pd at 2.69 to 2.78 Å and 3 Cu (1 at 2.72 and 2 at 2.74 Å) [anticuboctahedron]", "Cu": "10 Pd at 2.62 to 2.74 Å and 2 Cu at 2.70 and 2.73 Å [anticuboctahedron]"}, "lowest_mixture_of_other_formulas": [{"formula": "PdCu", "space_group": "Pm-3m", "share_of_atoms": 0.571, "formation_energy_eV_per_atom": -0.124, "structure_is_from": "the Materials Project"}, {"formula": "Pd", "share_of_atoms": 0.429}], "energy_above_that_mixture_meV_per_atom": 34}, "structure": {"cell": {"a": 12.112, "b": 4.651, "c": 7.011, "beta": 93.34}, "sites": [["Pd", "4e", 0, 0.1817, 0.25], ["Pd", "8f", 0.1366, 0.1756, 0.9624], ["Pd", "8f", 0.215, 0.3327, 0.3219], ["Cu", "8f", 0.0704, 0.3279, 0.6078]], "relaxed_in": "r²SCAN", "before_relaxation": {"source": "a calculated one from the Alexandria database", "space_group": "C2/c", "cell": {"a": 12.222, "b": 4.709, "c": 7.112, "beta": 93.43}, "sites": [["Pd", "4e", 0, 0.1798, 0.25], ["Pd", "8f", 0.1371, 0.1758, 0.9632], ["Pd", "8f", 0.2152, 0.3316, 0.322], ["Cu", "8f", 0.0706, 0.3279, 0.6081]]}}, "notes_on_the_results": {"notes": ["The relaxed crystal is itself among the listed phases, one from Alexandria.", "The magnetic order is undecided, since the lowest states are too close to rank with confidence. DFT often gives a metal weak moments that the real one lacks, so this one's may not be real."]}, "run_times": {"relaxation_and_ground_state": ["The learned potential PET-MAD, first guess at the structure, which DFT may not use (14 atoms): 16 s on 4 vCPUs (AMD EPYC).", "r²SCAN single point, 2 runs (14 atoms): 25 s (162 k-points, light settings) and 29 s (50 k-points, spin-polarised) on 4 vCPUs (Intel Xeon).", "r²SCAN single point, 8 runs (14 atoms): from 9 s to 61 s (both of those: 162 k-points, spin-polarised, light settings) on 16 vCPUs, summing to 3.7 min.", "r²SCAN relaxation, 2 runs (14 atoms, 5 steps): 21 s (192 k-points, spin-polarised) and 48 s (480 k-points) on 16 vCPUs.", "r²SCAN single point with band energies (14 atoms, 480 k-points, bands at 315 k-points, spin-polarised): 2.3 min on 16 vCPUs (Intel Xeon).", "Together these used 2.0 vCPU-hours."]}}